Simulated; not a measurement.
{"formula": "Li2BeF4", "space_group": "R-3", "property": "relaxed structure and ground state", "method": {"name": "LDA", "program": "dft", "in_general": "The crystal is relaxed with density functional theory in a plane-wave PAW code, using LDA, the local density approximation, with spin. DFT starts from a learned potential's guess (PET-MAD or PET-OMat) where that lies near the starting structure, and from the starting structure too where the guess goes far. A few collinear magnetic orders are tried wherever a moment survives, and the relaxation keeps the starting symmetry unless such an order lowers it. All this is at 0 K, for perfectly ordered crystals, without zero-point energy, spin–orbit coupling, a Hubbard U or long-range dispersion forces.", "caveats": ["Its PAW files were made for PBE, and in tests two programs' LDA formation energies typically differed by 0.01 eV per atom, and by 0.02 in oxides."]}, "structure": {"cell": {"a": 13.02, "c": 8.703}, "sites": [["Li", "18f", 0.0187, 0.2082, 0.0854], ["Li", "18f", 0.0214, 0.2155, 0.4186], ["Be", "18f", 0.017, 0.2132, 0.7502], ["F", "18f", 0.0062, 0.3253, 0.7517], ["F", "18f", 0.0776, 0.2047, 0.8972], ["F", "18f", 0.0847, 0.2115, 0.6053], ["F", "18f", 0.1056, 0.2158, 0.2531]], "relaxed_in": "LDA", "starting_structure": "a measured one from the Crystallography Open Database", "before_relaxation": {"space_group": "R-3", "cell": {"a": 13.29, "c": 8.91}, "sites": [["Li", "18f", 0.0163, 0.2073, 0.0849], ["Li", "18f", 0.0215, 0.2154, 0.4184], ["Be", "18f", 0.0155, 0.2117, 0.7507], ["F", "18f", 0.0059, 0.3232, 0.7514], ["F", "18f", 0.075, 0.2035, 0.8959], ["F", "18f", 0.0818, 0.2092, 0.6077], ["F", "18f", 0.1058, 0.2163, 0.2519]]}}, "values": {"volume_Å3_per_atom": 10.14, "density_g_per_cm3": 2.31, "formation_energy_eV_per_atom": -3.31, "band_gap_eV": 7.76, "least_direct_gap_eV": 7.76, "magnetic_order": "none"}, "measured": ["Measured at an unlisted temperature: a = 13.290 Å and c = 8.910 Å (Burns and Gordon, Acta Crystallographica 20, 135, 1966; COD 2310361). The relaxed volume is 6.2% smaller. In the measured cell, the relaxed fractional coordinates put every atom within 0.05 Å of its measured place."], "notes_on_the_results": {"notes": ["Relaxed Li₂BeF₄: space group R-3, 42 atoms in the primitive cell, 10.14 Å³ per atom, 2.31 g/cm³", "Neighbours: Li1 and Li2 have 4 F at 1.80 to 1.84 Å [LiF₄ tetrahedron, angles 103 to 118°]. Be has 4 F at 1.54 Å [BeF₄ tetrahedron]. F1, F2, F3 and F4 have 1 Be at 1.54 Å and 2 Li at 1.80 to 1.84 Å. The shortest Li–Be distance is 2.89 Å, Li–Li 2.90 Å and Be–Be 3.86 Å.", "Formation energy: −3.310 eV per atom, from bcc Li (space group Im-3m), hcp Be (space group P6_3/mmc) and F₂ molecules.", "Magnetism: no moments survive from a start with parallel spins.", "Band gap (LDA): 7.76 eV, direct, at Γ. The valence bands are as high at a point near k = (0.02, 0.05, 0.31), to within 0.01 eV. Here k is in the reciprocal axes of the conventional cell."]}, "run_times": {"this_calculation": ["The learned potential PET-MAD, first guess at the structure, which DFT may not use (42 atoms): 11 s on 4 vCPUs (AMD EPYC).", "LDA single point (42 atoms, 3×3×3 k-mesh, spin-polarised): 13 s on 4 vCPUs (AMD EPYC).", "LDA single point (42 atoms, 5×5×5 k-mesh): 5 s on 16 vCPUs (AMD EPYC).", "LDA relaxation (42 atoms, 3×3×3 k-mesh, 5 steps): 7 s on 16 vCPUs (Intel Xeon).", "LDA single point with band energies, 3 runs (42 atoms, 3×3×3 k-mesh): from 5 s (bands at 19 k-points) to 16 s (bands at 47 k-points) on 16 vCPUs (AMD EPYC), summing to 28 s.", "Together these used 12 vCPU-minutes."]}}